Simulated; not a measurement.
{"formula": "Ba6BiB3S12", "space_group": "P2_1/c", "property": "formation and cohesive energy", "units": {"formation energy": "eV per atom", "cohesive energy": "eV per atom"}, "notes": ["These energies are for 0 K, without zero-point motion, and without spin–orbit coupling unless their method names it.", "The starting structure is a measured one from the Crystallography Open Database, with 88 atoms in the primitive cell.", "A method without structure_from relaxed the crystal itself. Its time sums all of its runs on this crystal, with any search of magnetic orders. A method with structure_from starts from that ground state, whose runs its time leaves out, and so does one with relaxed_again_from, which then relaxes the crystal by its own method. Runs on elements and free atoms, which many crystals share, are mostly left out too. Machines differ, so like runs' times can differ severalfold. K-points are counted before symmetry."], "caution": "Some of these results are doubtful; see the notes after them.", "calculated": {"the local density approximation": [{"method": "LDA", "program": "our DFT code", "notes": ["Its PAW files were made for PBE, and in tests two programs' LDA formation energies typically differed by 0.01 eV per atom, and by 0.02 in oxides."], "values": {"formation energy": -1.49}, "vCPU_hours": 2.3, "longest_run": "Our DFT code, LDA single point with band energies (88 atoms, 6 k-points, bands at 47 k-points): 1.8 min on 16 vCPUs (AMD EPYC)"}], "GGAs": [{"method": "BLYP", "program": "our DFT code", "caution": "Some of these results are doubtful; see the notes after them.", "values": {"formation energy": -1.497}, "vCPU_hours": 2.5, "longest_run": "Our DFT code, BLYP single point with band energies (88 atoms, 6 k-points, bands at 47 k-points): 1.8 min on 16 vCPUs (AMD EPYC)"}, {"method": "PBE", "program": "VASP 6.6.1", "values": {"formation energy": -1.425}}, {"method": "PBE", "program": "our DFT code", "values": {"formation energy": -1.43}, "vCPU_hours": 2.6, "longest_run": "Our DFT code, PBE single point with band energies (88 atoms, 6 k-points, bands at 47 k-points): 2.2 min on 16 vCPUs (Intel Xeon)"}, {"method": "PBEsol", "program": "our DFT code", "values": {"formation energy": -1.455}, "vCPU_hours": 2.8, "longest_run": "Our DFT code, PBEsol relaxation (88 atoms, 6 k-points, 9 steps): 2.9 min on 16 vCPUs (AMD EPYC)"}, {"method": "PBEsol", "program": "VASP 6.6.1", "values": {"formation energy": -1.45}}, {"method": "revPBE", "program": "our DFT code", "caution": "Some of these results are doubtful; see the notes after them.", "values": {"formation energy": -1.377}, "vCPU_hours": 2.4, "longest_run": "Our DFT code, revPBE single point (88 atoms, 24 k-points): 2.1 min on 16 vCPUs (AMD EPYC)"}, {"method": "RPBE", "program": "our DFT code", "caution": "Some of these results are doubtful; see the notes after them.", "values": {"formation energy": -1.373}, "vCPU_hours": 3.6, "longest_run": "Our DFT code, RPBE relaxation (88 atoms, 4 k-points, 7 steps): 3.9 min on 16 vCPUs (Intel Xeon)"}], "GGAs with dispersion forces": [{"method": "BEEF-vdW", "program": "VASP 6.6.1", "values": {"formation energy": -1.499}}, {"method": "optB86b-vdW", "program": "VASP 6.6.1", "values": {"formation energy": -1.532}}, {"method": "optB88-vdW", "program": "VASP 6.6.1", "values": {"formation energy": -1.574}}, {"method": "PBE+D3", "program": "our DFT code", "values": {"formation energy": -1.5}, "vCPU_hours": 3.1, "longest_run": "Our DFT code, PBE+D3 single point with band energies (88 atoms, 6 k-points, bands at 32 k-points): 2.0 min on 16 vCPUs (Intel Xeon)"}, {"method": "rev-vdW-DF2", "program": "VASP 6.6.1", "values": {"formation energy": -1.522}}, {"method": "revPBE+D3", "program": "our DFT code", "values": {"formation energy": -1.517}, "vCPU_hours": 2.9, "longest_run": "Our DFT code, revPBE+D3 single point with band energies (88 atoms, 6 k-points, bands at 47 k-points): 3.3 min on 16 vCPUs (Intel Xeon)"}, {"method": "rVV10", "program": "VASP 6.6.1", "values": {"formation energy": -1.52}}, {"method": "vdW-DF-cx", "program": "VASP 6.6.1", "values": {"formation energy": -1.519}}, {"method": "vdW-DF2", "program": "VASP 6.6.1", "values": {"formation energy": -1.607}}, {"method": "vdW-DF3-opt2", "program": "VASP 6.6.1", "values": {"formation energy": -1.524}}], "meta-GGAs": [{"method": "LAK", "program": "VASP 6.6.1", "values": {"formation energy": -1.649}}, {"method": "MS2", "program": "VASP 6.6.1", "values": {"formation energy": -1.563}}, {"method": "r²SCAN", "program": "our DFT code", "values": {"formation energy": -1.648, "cohesive energy": 4.76}, "vCPU_hours": 4.3, "longest_run": "Our DFT code, r²SCAN relaxation (88 atoms, 6 k-points, 6 steps): 3.3 min on 16 vCPUs (Intel Xeon)"}, {"method": "r²SCAN", "program": "VASP 6.6.1", "values": {"formation energy": -1.65, "cohesive energy": 4.75}}, {"method": "r²SCAN+D3", "program": "our DFT code", "values": {"formation energy": -1.673}, "vCPU_hours": 3.7, "longest_run": "Our DFT code, r²SCAN+D3 single point with band energies (88 atoms, 6 k-points, bands at 48 k-points): 3.0 min on 16 vCPUs (Intel Xeon)"}, {"method": "r²SCAN+D4", "program": "our DFT code", "values": {"formation energy": -1.659}, "vCPU_hours": 2.6, "longest_run": "Our DFT code, r²SCAN+D4 single point with band energies (88 atoms, 6 k-points, bands at 48 k-points): 2.2 min on 16 vCPUs (AMD EPYC)"}, {"method": "r²SCAN+rVV10", "program": "our DFT code", "values": {"formation energy": -1.67, "cohesive energy": 4.93}, "vCPU_hours": 3.9, "longest_run": "Our DFT code, r²SCAN+rVV10 single point (88 atoms, 24 k-points): 3.6 min on 16 vCPUs (Intel Xeon)"}, {"method": "r²SCAN-L", "program": "VASP 6.6.1", "notes": ["In our tests this functional took one or more elements, which it isn't run on, to energies that seem too low by over 0.1 eV per atom. A compound could do the same."], "values": {"formation energy": -1.609}}, {"method": "SCAN", "program": "VASP 6.6.1", "values": {"formation energy": -1.644}}, {"method": "r²SCAN+rVV10, corrected for spin–orbit coupling", "program": "our DFT code", "structure_from": "r²SCAN+rVV10", "spin_orbit_shift_from": {"formation energy": "r²SCAN+rVV10+SOC in our DFT code"}, "values": {"formation energy": -1.657}, "vCPU_hours": 2.0, "longest_run": "Our DFT code, r²SCAN+rVV10+SOC single point with band energies (88 atoms, 6 k-points, bands at 17 k-points): 7.6 min on 16 vCPUs (Intel Xeon)"}, {"method": "r²SCAN, corrected for spin–orbit coupling", "program": "our DFT code", "structure_from": "r²SCAN", "spin_orbit_shift_from": {"formation energy": "r²SCAN+SOC in our DFT code"}, "values": {"formation energy": -1.635}, "vCPU_hours": 0.76, "longest_run": "Our DFT code, r²SCAN+SOC single point with band energies (88 atoms, 4 k-points, bands at 15 k-points): 2.8 min on 16 vCPUs (AMD EPYC)"}], "hybrid functionals": [{"method": "B3LYP", "program": "our DFT code", "caution": "Some of these results are doubtful; see the notes after them.", "values": {"formation energy": -1.626}, "vCPU_hours": 12, "longest_run": "Our DFT code, B3LYP relaxation (88 atoms, 4 k-points, 7 steps): 11 min on 32 vCPUs (Intel Xeon)"}, {"method": "HSE06", "program": "our DFT code", "values": {"formation energy": -1.554}, "vCPU_hours": 12, "longest_run": "Our DFT code, HSE06 relaxation (88 atoms, 4 k-points, 7 steps): 6.6 min on 32 vCPUs (Intel Xeon)"}, {"method": "HSE06+D3", "program": "our DFT code", "values": {"formation energy": -1.659}, "vCPU_hours": 9.2, "longest_run": "Our DFT code, HSE06+D3 relaxation (88 atoms, 4 k-points, 8 steps): 6.7 min on 32 vCPUs (Intel Xeon)"}, {"method": "HSEsol", "program": "our DFT code", "values": {"formation energy": -1.582}, "vCPU_hours": 116, "longest_run": "Our DFT code, HSEsol relaxation (88 atoms, 4 k-points, 7 steps): 2.1 h on 32 vCPUs (Intel Xeon)"}, {"method": "PBE0", "program": "our DFT code", "values": {"formation energy": -1.575}, "vCPU_hours": 11, "longest_run": "Our DFT code, PBE0 relaxation (88 atoms, 4 k-points, 7 steps): 7.0 min on 32 vCPUs (Intel Xeon)"}, {"method": "r²SCAN0", "program": "our DFT code", "values": {"formation energy": -1.711}, "vCPU_hours": 11, "longest_run": "Our DFT code, r²SCAN0 relaxation (88 atoms, 4 k-points, 7 steps): 8.1 min on 32 vCPUs (Intel Xeon)"}, {"method": "r²SCANh", "program": "our DFT code", "values": {"formation energy": -1.675}, "vCPU_hours": 14, "longest_run": "Our DFT code, r²SCANh relaxation (88 atoms, 4 k-points, 6 steps): 16 min on 32 vCPUs (Intel Xeon)"}, {"method": "HSE06, corrected for spin–orbit coupling", "program": "our DFT code", "structure_from": "HSE06", "spin_orbit_shift_from": {"formation energy": "r²SCAN+SOC in our DFT code"}, "values": {"formation energy": -1.542}, "vCPU_hours": 17, "longest_run": "Our DFT code, HSE06+SOC single point with band energies (88 atoms, 3 k-points, bands at 4 k-points): 30 min on 32 vCPUs (Intel Xeon)"}]}, "without_a_value": [{"methods": ["HSE06 in VASP"], "why": "It gave no result. The cell is over our size limit for HSE06 in VASP, which counts its volume, electrons and k-points."}, {"methods": ["AM05 in VASP"], "why": "It ran, and gave no value of this that we count. Its report says: Elemental S couldn't be calculated in AM05, so there is no formation energy."}, {"methods": ["r²SCAN in ABINIT"], "why": "It gave no result. The electrons did not reach self-consistency."}, {"methods": ["revTPSS in VASP"], "why": "It gave no result. It was stopped before it finished."}, {"methods": ["OFR2 in VASP"], "why": "Our set-up doesn't run it."}], "notes_on_the_results": {"notes_on_several_methods": [{"methods": ["BLYP", "revPBE", "RPBE", "B3LYP"], "note": "Its relaxation moved far from the starting structure, so its bonding may differ from the real crystal's."}]}}